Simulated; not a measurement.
{"formula": "Th3Si2", "space_group": "P4/mbm", "property": "relaxed structure and ground state", "method": {"name": "optB86b-vdW", "program": "VASP 6.6.1", "in_general": "The crystal is relaxed with density functional theory in VASP, a plane-wave PAW code, using optB86b-vdW, a nonlocal van der Waals functional, with spin. DFT starts from a learned potential's guess (PET-MAD or PET-OMat) where that lies near the starting structure, and from the starting structure too where the guess goes far. A few collinear magnetic orders are tried wherever a moment survives, and the relaxation keeps the starting symmetry unless such an order lowers it. All this is at 0 K, for perfectly ordered crystals, without zero-point energy, spin–orbit coupling or a Hubbard U. VASP gives the energies, forces and stresses, and our own optimiser moves the atoms and the cell, with the stress corrected for the finite cutoff."}, "notes": ["Thorium has no stable isotope, so this crystal is radioactive."], "values": {"volume_Å3_per_atom": 25.29, "density_g_per_cm3": 9.88, "formation_energy_eV_per_atom": -0.665, "band_gap_eV": 0.0, "magnetic_order": "none"}, "structure": {"cell": {"a": 7.819, "c": 4.136}, "sites": [["Th", "2a", 0, 0, 0], ["Th", "4h", 0.1808, 0.6808, 0.5], ["Si", "4g", 0.3866, 0.8866, 0]], "relaxed_in": "optB86b-vdW", "starting_structure": "a calculated one from the Materials Project", "before_relaxation": {"space_group": "P4/mbm", "cell": {"a": 7.867, "c": 4.156}, "sites": [["Th", "2a", 0, 0, 0], ["Th", "4h", 0.1811, 0.6811, 0.5], ["Si", "4g", 0.3875, 0.8875, 0]]}}, "notes_on_the_results": {"notes": ["Relaxed Th₃Si₂: space group P4/mbm, 10 atoms in the primitive cell, 25.29 Å³ per atom, 9.88 g/cm³", "Neighbours: Th1 has 4 Si at 3.15 Å and 8 Th at 3.54 Å. Th2 has 6 Si (2 at 3.08 and 4 at 3.14 Å) and 11 Th (4 at 3.54 and 7 at 4.00 to 4.14 Å). Si has 1 Si at 2.51 Å and 8 Th (2 at 3.08, 4 at 3.14 and 2 at 3.15 Å).", "Formation energy: −0.665 eV per atom, from fcc Th (space group Fm-3m) and Si (space group Fd-3m).", "Magnetism: no moments. No lower state came from starting with parallel spins.", "Band gap (optB86b-vdW): none, so it is a metal. The density of states at the Fermi level, averaged over about 0.1 eV, is 0.89 per eV per atom."]}, "run_times": {"this_calculation": ["The learned potential PET-MAD, first guess at the structure, which DFT may not use (10 atoms): 13 s on 4 vCPUs (AMD EPYC).", "VASP, optB86b-vdW single point, 4 runs (10 atoms): from 69 s (90 k-points, spin-polarised, light settings) to 2.0 min (180 k-points) on 16 vCPUs, summing to 6.0 min.", "The learned potential PET-OMat, finite-difference Hessian to precondition DFT's relaxation (10 atoms): 9 s on 4 vCPUs (Intel Xeon).", "VASP, optB86b-vdW relaxation (10 atoms, 80 k-points, 4 steps): 2.9 min on 16 vCPUs (Intel Xeon).", "VASP, optB86b-vdW single point with band energies (10 atoms, 180 k-points, bands at 72 k-points): 3.0 min on 16 vCPUs (Intel Xeon).", "Together these used 3.2 vCPU-hours."]}}